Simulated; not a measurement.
{"formula": "Li8SiO6", "space_group": "P6_3cm", "property": "piezoelectric response", "method": {"name": "r²SCAN, from the Berry phases and stresses of strained cells, the Born charges and the vibrations at Γ, at 0 K", "program": "dft", "known_error": "In our tests of r²SCAN on three crystals like wurtzite, d₃₃ was 2 to 20% from the measured one, and a soft crystal's coefficients, or those whose electrons' and atoms' parts largely cancel, can be much further off."}, "notes": ["The coefficients are the independent ones of one domain, in Voigt's notation, with x along a and y in the plane of a and b. e is for a held strain, and d for a free crystal. Both change sign in the inverted crystal.", "The remaining notes are on the crystal's structure and ground state.", "The gap in r²SCAN is typically 20 to 30% too narrow, by our tests."], "caution": "Some of these results are doubtful; see the notes after them.", "structure": {"cell": {"a": 5.389, "c": 10.572}, "sites": [["Li", "4b", "1/3", "2/3", 0], ["Li", "6c", 0.3087, 0, 0.1416], ["Li", "6c", 0.3931, 0, 0.7822], ["Si", "2a", 0, 0, 0.4122], ["O", "2a", 0, 0, 0.2545], ["O", "4b", "1/3", "2/3", 0.1921], ["O", "6c", 0.2887, 0, 0.9587]], "relaxed_in": "r²SCAN", "starting_structure": "a measured one from the Crystallography Open Database"}, "values": {"largest_longitudinal_e_C_per_m2": 0.13, "largest_longitudinal_d_pC_per_N": 0.6, "largest_shear_d_pC_per_N": 0.8, "size_of_hydrostatic_d_pC_per_N": 1.3, "largest_longitudinal_g_mV_m_per_N": 10.1, "largest_thickness_coupling_k2_percent": 0.2, "largest_shear_thickness_coupling_k2_percent": 0.1, "largest_clamped_film_e31f_C_per_m2": 0.07, "largest_harvesting_figure_GPa": 0.07, "e_C_per_m2": {"e15": -0.05, "e31": -0.1, "e33": -0.12}, "d_pC_per_N": {"d15": -0.8, "d31": -0.4, "d33": -0.6}, "elastic_constants_GPa": {"C11": 162, "C12": 43.1, "C13": 48.9, "C33": 156, "C44": 68.9}}, "ground_state": {"method": "r²SCAN", "program": "dft", "energy_above_hull_meV_per_atom": 0, "magnetic_order": "none"}, "notes_on_the_results": {"notes": ["The longitudinal e is largest in size along any direction 25° from c, at −0.13 C/m². Of that, +0.06 comes from the electrons with the atoms held, and −0.19 from the atoms' shifts, to which the vibration at 809 cm⁻¹ (81% O and 13% Si, by kinetic energy) gives −0.16.", "A plate's most nearly longitudinal thickness vibration has a coupling k² of up to 0.2%, with the plate's normal along c. Along it, the static permittivity with the cell held is 6.8, and the stiffness against stretching is 156 GPa. A shear thickness vibration's k² is up to 0.1%, with the normal along any direction normal to c. Its motion is along (x, y, z) = (0.00, 0.00, 1.00) if the normal lies along x, with an e of 0.05 C/m² in size and a stiffness at zero field of 68.9 GPa. The static permittivity along that normal is 6.8.", "In a film that its substrate holds in the plane, the transverse coefficient e₃₁,f, which is the charge on its faces for a stretch in the plane, is up to 0.07 C/m² in size, with the film's normal along c. With that normal, e₃₁,f is −0.07 C/m² for any stretch in the plane. Of the −0.07, −0.10 comes from the electrons with the atoms held, and +0.03 from the atoms' shifts. The harvesting figure e₃₁,f²/ε is up to 0.07 GPa, with the normal along c, where the film's relative permittivity is 6.8.", "In size, the largest longitudinal d is 0.6 pC/N, along any direction 36° from c. The largest voltage coefficient g of a plate with electrodes on its faces, which is d over the free crystal's permittivity, both along its normal, is 10.1 mV m/N, along any direction 36° from c. The largest shear coefficient of any cut is 0.8 pC/N in size, with the field along any direction normal to c, and the shear in a plane that contains the field. The hydrostatic coefficient, which is the polarisation that an equal pressure on all sides gives, is 1.3 pC/N in size. For a field along the polar axis, in whichever sense gives the larger result, the least of the three principal strain coefficients is 0.4 pC/N. That is no further from zero than its error of 0.8 pC/N, so its sign isn't settled."]}, "run_times": {"this_property": ["r²SCAN DFPT Γ-point phonons, permittivity and Born charges with their ground state (30 atoms, 75 k-points, further k-points of its own for the field's response): 4.5 min on 4 vCPUs (Intel Xeon Platinum 8488C).", "r²SCAN single point with Berry-phase polarisation, 5 runs (30 atoms, 75 k-points): 20 to 65 s each on 4 vCPUs (Intel Xeon), summing to 3.2 min.", "Together these used 31 vCPU-minutes."]}}